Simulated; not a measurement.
{"formula": "BiCuP2Se6", "space_group": "P-31c", "property": "Bader charges", "method": {"name": "r²SCAN+rVV10, with Bader's analysis of the density", "program": "our DFT code", "known_error": "In our tests on over 100 crystals, our DFT code's and VASP's mean charges of an element differed by 0.01 e in the median, and by about 0.3 e at most, in perchlorates, where our DFT code's match a calculation with all the electrons."}, "notes": ["A Bader charge is not an oxidation state: in a salt it's usually smaller, and in an alloy it also counts how the atoms share the space.", "Our own script averages the atoms' charges, and gives any maximum of the density on a bond between two like atoms of a non-metal or metalloid to those atoms.", "The values leave out spin–orbit coupling.", "The remaining notes are on the crystal's structure and ground state.", "The ground state's band edges weren't searched for again with spin–orbit coupling, so its gap with that may be too wide. The ground state's two gaps alone don't show whether spin–orbit coupling has inverted the bands.", "r²SCAN+rVV10 puts Cu's and Ag's filled d levels too high, so such a compound's gap is typically 0.6 to 1.1 eV too narrow, and can close.", "With spin–orbit coupling a gap in r²SCAN+rVV10 is usually too narrow, unless the bands are inverted, so it needn't be nearer the real one than the gap without."], "caution": "The crystal's structure or ground state is in some doubt; see the notes after the results.", "values": {"mean_charges_e": {"Bi": 1.15, "Cu": 0.47, "P": 0.4, "Se": -0.4}, "mean_basin_volumes_Å3": {"Bi": 23.8, "Cu": 13.4, "P": 15.2, "Se": 29.8}}, "structure": {"cell": {"a": 6.539, "c": 13.308}, "sites": [["Bi", "2c", "1/3", "2/3", 0.25], ["Cu", "2a", 0, 0, 0.25], ["P", "4f", "1/3", "2/3", 0.6649], ["Se", "12i", 0.0299, 0.3261, 0.6203]], "relaxed_in": "r²SCAN+rVV10", "starting_structure": "a calculated one from the Materials Project"}, "ground_state": {"method": "r²SCAN+rVV10", "program": "our DFT code", "energy_above_hull_meV_per_atom": 18, "magnetic_order": "none"}, "notes_on_the_results": {"notes": ["The remaining notes are on the crystal's structure and ground state.", "Another structure of this formula, a measured one (COD 4327329) in space group R-3, lies 12 meV per atom below the crystal."]}, "run_times": {"this_property": ["Our DFT code, r²SCAN+rVV10 single point with Bader charges (20 atoms, 108 k-points): 21 s on 16 vCPUs (AMD EPYC)."]}}